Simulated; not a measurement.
{"formula": "AgIn4", "space_group": "I4/m", "property": "electric field gradients and quadrupole couplings", "method": {"name": "r²SCAN", "program": "dft", "known_error": "In our tests on 74 crystals, 83 quadrupole couplings of various elements lay typically 10% from the measured ones, and within 25% four times in five, though small ones can be far off."}, "notes": ["The gradients are for atoms at rest. Vzz is the tensor's principal value of largest size. A coupling is the size of eQVzz/h, for the isotope's tabulated quadrupole moment Q (Stone, IAEA, INDC(NDS)-0833, 2021).", "Spin–orbit coupling is left out, which can move the gradients at and beside In. In our tests it moved some heavy elements' by next to nothing, and Bi's in Bi₂Se₃ by over half."], "caution": "Some of these results are doubtful; see the notes after them.", "values": {"sites": {"Ag": {"Vzz_1e21_V_per_m2": null}, "In": {"Vzz_1e21_V_per_m2": 1.52, "asymmetry": 0.47, "Vzz_axis": "at right angles to c", "isotope": "115In", "quadrupole_coupling_size_MHz": 28.3, "highest_NQR_line_MHz": 4.63}}}, "structure": {"cell": {"a": 7.251, "c": 4.535}, "sites": [["Ag", "2a", 0, 0, 0], ["In", "8h", 0.2046, 0.3942, 0]], "relaxed_in": "r²SCAN", "starting_structure": "a calculated one from the Alexandria database"}, "ground_state": {"method": "r²SCAN", "program": "dft", "energy_above_hull_meV_per_atom": 80, "magnetic_order": "none"}, "notes_on_the_results": {"notes": ["In 10²¹ V/m², Vzz comes out as +0.35 (asymmetry 0.00) at Ag. That isn't given as a value, since it changes much with the k-points.", "At In, a coarser mesh of k-points changes the gradient by 8%.", "By Löwdin's projections, In's p orbital along the axis of Vzz holds 0.62 electrons, and the two across it 0.63 each on average. These counts move charge from anions to cations, so they compare only between sites with like neighbours, and to about 0.03 electron. In our tests an imbalance of under 0.2 electron followed the gradient poorly."]}, "run_times": {"this_property": ["r²SCAN single point with electric field gradients, 2 runs (5 atoms): 9 s (2,048 k-points) and 14 s (4,000 k-points) on 16 vCPUs (AMD EPYC).", "r²SCAN single point (5 atoms, 768 k-points): 15 s on 4 vCPUs (AMD EPYC).", "Together these used 7.1 vCPU-minutes."]}}